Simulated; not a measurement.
{"formula": "KCaBr3", "space_group": "Cmcm", "property": "effective masses", "method": {"name": "r²SCAN+rVV10 without spin–orbit coupling or phonons, as the bare bands' conductivity masses, averaged over each edge's carriers at 300 K", "program": "The DFT code and BoltzTraP2 26.3.1", "known_error": "In our tests against HSE06 with spin–orbit coupling, r²SCAN's mean masses were 8% off for the electrons of 12 semiconductors and 13% off for the holes of nine, which were mostly too light."}, "notes": ["A carrier's mass is the harmonic mean over directions.", "The distance to the next band is the least at one k-point, among the states within 0.1 eV of the edge.", "Coordinates of k are in the reciprocal axes of the conventional cell.", "The remaining notes are on the crystal's structure and ground state.", "The gap of a halide in r²SCAN+rVV10 is typically 25 to 35% too narrow, by our tests."], "caution": "Some of these results are doubtful; see the notes after them.", "structure": {"cell": {"a": 4.228, "b": 13.884, "c": 10.694}, "sites": [["K", "4c", 0, 0.252, 0.25], ["Ca", "4a", 0, 0, 0], ["Br", "4c", 0, 0.9287, 0.25], ["Br", "8f", 0, 0.3633, 0.5564]], "relaxed_in": "r²SCAN+rVV10", "starting_structure": "a calculated one from the Materials Project"}, "values": {"electron_mass_mₑ": 0.8, "electron_masses_by_direction_mₑ": {"along a": 0.45, "along b": 0.99, "along c": 1.9}, "electron_density_of_states_mass_mₑ": 0.92, "effective_density_of_conduction_states_at_300_K_per_cm3": 2.2e+19, "conduction_bottom_at": "zone-boundary point k = (0, 1, 0)", "distance_to_the_next_conduction_band_eV": 0.11, "hole_mass_mₑ": 2.3, "hole_masses_by_direction_mₑ": {"along c": 2.0, "along b": 2.3, "along a": 2.8}, "hole_density_of_states_mass_mₑ": 2.2, "effective_density_of_valence_states_at_300_K_per_cm3": 7.9e+19, "valence_top_at": "Γ", "distance_to_the_next_valence_band_eV": 0.0}, "ground_state": {"method": "r²SCAN+rVV10", "program": "dft", "energy_above_hull_meV_per_atom": 0, "magnetic_order": "none"}, "notes_on_the_results": {"notes": ["HSE06 puts the conduction bottom at Γ, so the electrons' masses may differ from these.", "The remaining notes are on the crystal's structure and ground state.", "Only estimates put some other structures of this formula higher, so one may still be lower. They rest partly on a stored DFT result in the DFT code's r²SCAN, shifted by a fit to the scale of the DFT code's r²SCAN+rVV10, and partly on a structure that a learned potential relaxed, and DFT didn't."]}, "run_times": {"this_property": ["r²SCAN+rVV10 single point with band energies, 5 runs (10 atoms, 48 k-points): from 6 s (bands at 42 k-points) to 17 s (bands at 320 k-points) on 16 vCPUs (Intel Xeon), summing to 58 s.", "BoltzTraP2, band interpolation and Boltzmann transport (10 atoms, 7 bands, 475 irreducible k-points): 5 s on 4 vCPUs (AMD EPYC).", "Together these used 16 vCPU-minutes."]}}